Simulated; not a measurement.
{"formula": "Ga2AsS4", "space_group": "P4/nnc", "property": "electric field gradients and quadrupole couplings", "method": {"name": "r²SCAN", "program": "dft", "known_error": "In our tests on 74 crystals, 83 quadrupole couplings of various elements lay typically 10% from the measured ones, and within 25% four times in five, though small ones can be far off."}, "notes": ["The gradients are for atoms at rest. Vzz is the tensor's principal value of largest size. A coupling is the size of eQVzz/h, for the isotope's tabulated quadrupole moment Q (Stone, IAEA, INDC(NDS)-0833, 2021). A site's number counts its element's sites in the structure's order.", "The remaining notes are on the crystal's structure and ground state.", "The gap in r²SCAN is typically 20 to 30% too narrow, by our tests."], "values": {"sites": {"Ga1": {"Vzz_1e21_V_per_m2": 3.04, "asymmetry": 0.56, "isotope": "69Ga", "quadrupole_coupling_size_MHz": 12.6, "highest_NQR_line_MHz": 6.6}, "Ga2": {"Vzz_1e21_V_per_m2": -2.56, "asymmetry": 0.0, "isotope": "69Ga", "quadrupole_coupling_size_MHz": 10.6, "highest_NQR_line_MHz": 5.29}, "As": {"Vzz_1e21_V_per_m2": -21.0, "asymmetry": 0.0, "Vzz_axis": "along c (towards a neighbouring As)", "isotope": "75As", "quadrupole_coupling_size_MHz": 158, "highest_NQR_line_MHz": 78.8}, "S": {"Vzz_1e21_V_per_m2": -6.7, "asymmetry": 0.27, "isotope": "33S", "quadrupole_coupling_size_MHz": 11.2, "highest_NQR_line_MHz": 5.69}}}, "structure": {"origin_choice": 2, "cell": {"a": 7.228, "c": 12.093}, "sites": [["Ga", "4c", 0.25, 0.75, 0.75], ["Ga", "4d", 0.25, 0.75, 0], ["As", "4e", 0.25, 0.25, 0.138], ["S", "16k", 0.0745, 0.5886, 0.6264]], "relaxed_in": "r²SCAN", "starting_structure": "a guess, made by putting other elements into another crystal's structure, and relaxing or resizing it with learned potentials"}, "ground_state": {"method": "r²SCAN", "program": "dft", "energy_above_hull_meV_per_atom": 64, "magnetic_order": "none"}, "notes_on_the_results": {"notes": ["By Löwdin's projections, As's p orbital along the axis of Vzz holds 1.05 electrons, and the two across it 0.80 each on average. These counts move charge from anions to cations, so they compare only between sites with like neighbours, and to about 0.03 electron. In our tests such counts followed large changes of a gradient, but not always those of about 10%."]}, "run_times": {"this_property": ["r²SCAN single point with electric field gradients (28 atoms, 75 k-points): 9 s on 16 vCPUs (AMD EPYC).", "r²SCAN single point (28 atoms, 75 k-points): 13 s on 16 vCPUs (AMD EPYC).", "Together these used 5.9 vCPU-minutes."]}}